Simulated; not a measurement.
{"formula": "Sr2(SeO4)F2", "space_group": "C2/c", "property": "Seebeck coefficient against doping and temperature", "of": {"carriers": "electrons"}, "method": {"name": "Boltzmann equation at a constant relaxation time, on r²SCAN's bands with spin–orbit coupling", "program": "The DFT code and BoltzTraP2 26.3.1", "known_error": "In our only tests with gaps over 1 eV in r²SCAN, on three oxides and TiCoSb, whose gaps reach 2.2 eV, it fell short of all 14 measured coefficients, typically by a third."}, "notes": ["BoltzTraP2 interpolated the bands from 208 k-points that symmetry leaves distinct, and misses further points near the edges by about 1 meV.", "Each mass is that of one parabolic band with as many electrons and the same conductivity or Seebeck coefficient.", "The values without an axis are for grains of all orientations side by side. In so low a symmetry the axes are the conductivity's principal ones, which are found anew at each doping and temperature.", "While one sign of carrier conducts, the coefficient depends on how the relaxation time changes with energy, and not on its length. The second set of values has scattering in proportion to the density of states, which in doped crystals missed measurements by more, nearly always falling short, and sometimes had the wrong sign.", "The highest power factor is sought among the dopings of 10¹⁷ to 10²¹ per cm³ that give the coefficient the carriers' own sign, and leave the Fermi level within 0.5 eV of the gap.", "Doping only moves the Fermi level in the static crystal's bands, which is crude at 10²¹ per cm³. Phonon drag and polarons are left out, and whether the crystal can be so doped or so heated isn't calculated.", "The remaining notes are on the crystal's structure and ground state.", "The gap in r²SCAN is typically 20 to 30% too narrow, by our tests."], "structure": {"cell": {"a": 13.871, "b": 4.566, "c": 8.744, "beta": 109.37}, "sites": [["Sr", "8f", 0.1635, 0.0221, 0.0796], ["Se", "4e", 0, 0.4562, 0.25], ["O", "8f", 0.0017, 0.2407, 0.4024], ["O", "8f", 0.1041, 0.343, 0.8021], ["F", "8f", 0.2452, 0.463, 0.6229]], "relaxed_in": "r²SCAN", "starting_structure": "a guess, made by putting other elements into another crystal's structure, and relaxing or resizing it with learned potentials"}, "values": {"net_doping_per_cm3": [1e+18, 1e+19, 1e+20, 1e+21], "seebeck_coefficient_microvolt_per_K": {"300 K": [-437, -244, -87, -21], "600 K": [-529, -332, -152, -40], "900 K": [-584, -386, -198, -56]}, "seebeck_coefficient_with_scattering_by_density_of_states_microvolt_per_K": {"300 K": [-384, -196, -54, 3], "600 K": [-474, -279, -104, 3], "900 K": [-525, -328, -142, -2]}, "seebeck_coefficient_by_axis_microvolt_per_K": {"best conducting": {"300 K": [-438, -245, -88, -26], "600 K": [-531, -335, -156, -46], "900 K": [-589, -392, -205, -63]}, "second": {"300 K": [-437, -244, -87, -21], "600 K": [-528, -332, -151, -41], "900 K": [-583, -386, -197, -58]}, "third": {"300 K": [-436, -243, -86, -14], "600 K": [-526, -330, -148, -26], "900 K": [-578, -380, -191, -40]}}, "conductivity_over_relaxation_time_1e18_per_ohm_m_s": {"300 K": [0.042, 0.42, 3.9, 27], "600 K": [0.039, 0.39, 3.7, 26], "900 K": [0.036, 0.36, 3.5, 24]}, "conductivity_over_relaxation_time_by_axis_1e18_per_ohm_m_s": {"best conducting": {"300 K": [0.046, 0.46, 4.3, 34], "600 K": [0.043, 0.43, 4.1, 33], "900 K": [0.041, 0.41, 3.9, 30]}, "second": {"300 K": [0.041, 0.41, 3.8, 25], "600 K": [0.039, 0.38, 3.6, 25], "900 K": [0.035, 0.35, 3.4, 23]}, "third": {"300 K": [0.039, 0.39, 3.6, 21], "600 K": [0.036, 0.36, 3.4, 20], "900 K": [0.033, 0.32, 3.1, 18]}}, "fermi_level_above_the_conduction_band_bottom_eV": {"300 K": [-0.07, 0.0, 0.11, 0.44], "600 K": [-0.19, -0.07, 0.09, 0.43], "900 K": [-0.34, -0.15, 0.05, 0.41]}, "conductivity_mass_in_electron_masses": {"300 K": [0.67, 0.68, 0.72, 1.0], "600 K": [0.72, 0.72, 0.76, 1.1], "900 K": [0.78, 0.78, 0.82, 1.2]}, "seebeck_mass_in_electron_masses": {"300 K": [0.64, 0.65, 0.66, 0.71], "600 K": [0.66, 0.66, 0.67, 0.66], "900 K": [0.67, 0.67, 0.68, 0.63]}, "highest_power_factor_over_relaxation_time_1e10_W_per_m_K2_s": {"300 K": 3.2, "600 K": 8.6, "900 K": 15}, "doping_at_that_power_factor_per_cm3": {"300 K": 4e+19, "600 K": 1e+20, "900 K": 2e+20}, "seebeck_coefficient_at_that_power_factor_microvolt_per_K": {"300 K": -136, "600 K": -139, "900 K": -149}, "gap_of_these_bands_eV": 4.85}, "ground_state": {"method": "r²SCAN", "program": "dft", "energy_above_hull_meV_per_atom": 2, "magnetic_order": "none"}, "notes_on_the_results": {"notes": ["The bands have a gap of 4.85 eV, against a gap of 4.84 eV without spin–orbit coupling.", "Within 0.3 eV of their bottom, the conduction bands have minima at Γ (one valley)."]}, "run_times": {"this_property": ["r²SCAN+SOC single point with band energies, 3 runs (18 atoms, 36 k-points): from 21 s (bands at 29 k-points) to 69 s (bands at 173 k-points) on 16 vCPUs (AMD EPYC), summing to 1.9 min.", "BoltzTraP2, band interpolation and Boltzmann transport (18 atoms, 10 bands, 208 irreducible k-points): 5 s on 4 vCPUs (Intel Xeon).", "BoltzTraP2, band interpolation and search for valleys (18 atoms, 10 bands, 208 irreducible k-points): 2 s on 4 vCPUs (Intel Xeon).", "Together these used 31 vCPU-minutes."]}}